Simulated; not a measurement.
{"fragment": "C2H4", "formula": "C2H4", "face": "ScSi(010)", "about": "Part of a network of reactions for the thermal atomic layer deposition of ScSi on itself. The slab was cut from the crystal at rev-vdW-DF2's lattice (a = 3.975, b = 9.870, c = 3.658 Å), and is 7.6 Å thick, with its lowest 50% of atoms held and Sc and Si outermost. In rev-vdW-DF2 it had the lowest surface energy of 26 endings of 9 low-index faces that aren't polar, each in its smallest cell, at chemical potentials midway between those of the film's equilibria with its two neighbouring solids. In rev-vdW-DF2's tests of this slab with Cl, CO and an adatom, a finer k-mesh than the energies' moved an energy of adsorption by up to 0.01 eV (0.6%), a wider cell (where the site was the same) by 0.007 eV (0.3%), and more held layers by 0.02 eV (1.1%), where the percentages are of those energies' mean size. Its low work function can bring the program's warning of density in the vacuum, but 7.5 Å more vacuum moved the energies of HN(CH₃)₂, CH₃ and Br by at most 0.001 eV (0.1% of their binding).", "method": "Plane-wave PAW DFT. rev-vdW-DF2 made the structures and vibrations, from starts that learned potentials proposed, and r²SCAN+rVV10, optB88-vdW and RPBE are single points on those structures. optB88-vdW is close kin to rev-vdW-DF2, so their agreement shows little, and RPBE has no dispersion, so it binds large fragments too weakly. A star marks what is adsorbed. Each fragment is alone in its cell on a clean face, where a film that grows is crowded and rough. Energies are electronic, with no zero-point energy unless they say so. The slab is Sc32Si32, with its lowest 32 atoms held, in a cell of 1.16 nm² by 25 Å, with a dipole correction. Its k-mesh is 2×2 shifted for structures and 3×3 for energies, which are extrapolated from a Gaussian smearing of 0.2 eV. Each energy had a search for lower electronic states. rev-vdW-DF2's also tested for a magnet, and the other methods have spin only where it found one. Free molecules and solids were relaxed in rev-vdW-DF2 too, in cells and meshes of their own, and each method has one cutoff for them and the slab. Atoms count as bonded within 1.22 times the sum of their covalent radii plus 0.1 Å, and hollows of different stacking aren't told apart. Wavenumbers are with the slab held still, so by the reduced mass the stretch of a bond to one of its atoms is too low, by up to about half where that atom is much the lighter.", "search": "The learned potential PET-MAD relaxed 40 starts, which were made by docking it at random sites. It then tried 16 changes to the lowest. Another learned potential relaxed 96 more starts. DFT relaxed 5 of the proposed structures.", "known_errors": ["Against 9 binding energies of H, O and small molecules on Ru, Rh and Ir, derived from measurements, the mean absolute error was 0.33 eV (29% of the mean size) in rev-vdW-DF2, 0.49 (43%) in r²SCAN+rVV10, 0.33 (29%) in optB88-vdW and 0.29 (25%) in RPBE. In rev-vdW-DF2, all of them were too strong. RPBE's error is mostly that of NH₃ and two alkanes, which it binds too weakly or not at all. In rev-vdW-DF2, 7 differences between them of over 0.2 eV (0.61 on average) were 25% off, and 100% had the right sign. So rev-vdW-DF2 missed our pass mark (0.2 eV and 25%, with differences under 50% off and 85% right in sign). Trends between faces are barely tested. No measured case had a halogen, a precursor or a large ligand, or was on Mo or a compound.", "A random 75 early fragments were searched again, about three times as hard and from another seed. In rev-vdW-DF2 that found a state over 0.1 eV lower (3% of a mean formation energy) in 6 of them, by at most 0.8 eV. The larger ones among them had had about 50 to 65 starts on PET-MAD, where later ones have 112."], "adsorption_energy_eV": {"reaction": "C2H4(g) → C2H4*", "rev-vdW-DF2": -0.91, "r²SCAN+rVV10": -1.02, "optB88-vdW": -0.96, "RPBE": -0.35, "range": "0.67 eV, 83% of their mean size (0.11 eV without RPBE)", "signs": "agree"}, "formation_energy_eV": {"reaction": "2 CH4(g) → C2H4* + 2 H2(g)", "rev-vdW-DF2": 1.44, "r²SCAN+rVV10": 1.6, "optB88-vdW": 1.35, "RPBE": 2.08, "range": "0.73 eV, 45% of their mean size (0.25 eV without RPBE)", "signs": "agree"}, "desorption": {"about": "Whole, by detailed balance with an ideal gas, assuming that every collision sticks with no barrier, on 15 sites a nm². It may react sooner. The adsorbate's atoms vibrate harmonically on a rigid slab, with imaginary modes and those under 50 cm⁻¹ raised to that, which understates the entropy of what is loosely bound.", "°C": [200, 300, 400], "rev-vdW-DF2_zero_point_change_on_adsorbing_eV": -0.04, "free_energy_of_adsorption_at_10_Pa_eV": {"rev-vdW-DF2": [0.21, 0.45, 0.68], "r²SCAN+rVV10": [0.1, 0.34, 0.58], "optB88-vdW": [0.16, 0.4, 0.63], "RPBE": [0.78, 1.02, 1.25]}, "log10_rate_constant_per_s": {"rev-vdW-DF2": [6.4, 8.1, 9.2], "r²SCAN+rVV10": [5.3, 7.2, 8.4], "optB88-vdW": [5.9, 7.7, 8.9], "RPBE": [12.5, 13.1, 13.5], "range": [7.2, 5.9, 5.1], "range_without_RPBE": [1.1, 0.9, 0.8]}}, "in_rev-vdW-DF2": {"bonded": "C to 1 Sc; C to 2 Sc", "bonds_to_the_slab_Å": {"C1–Sc(s)": [2.28], "C4–Sc(s)": [2.27, 2.48]}, "own_bonds_Å": {"C1–H2": 1.1, "C1–H3": 1.1, "C1–C4": 1.47, "C4–H5": 1.12, "C4–H6": 1.12}, "bader_charge_e": -0.94, "bader_charges_e": {"C1": -0.36, "H2": -0.01, "H3": -0.01, "C4": -0.44, "H5": -0.06, "H6": -0.06}, "work_function_eV": {"clean": 2.93, "with_it": 3.37}, "d_band_centre_of_the_bonded_atoms_when_clean_eV": 1.38, "largest_move_of_a_slab_atom_Å": 0.36, "wavenumbers_cm-1": "85 180 199 309 328 388 598 690 858 914 1070 1191 1344 1385 2728 2807 2982 3047", "poses_and_their_eV_above_it_on_the_structures_mesh": [["C to 1 Sc; C to 2 Sc", 0.0], ["C to 2 Sc; C to 1 Sc", 0.12], ["C to 1 Sc (×2)", 0.26]], "structure_Å": "C1 0.00 0.00 2.51; H2 -0.45 0.85 3.04; H3 0.88 -0.38 3.04; C4 -0.92 -1.00 1.95; H5 -0.64 -2.06 2.17; H6 -2.00 -0.82 2.17; Sc(s) 0.33 0.35 0.28; Sc(s) -1.87 -2.04 0.17"}, "run_times": ["a search for a fragment's poses with the learned potential PET-MAD (70 atoms): 141 s on 16 vCPUs (AMD EPYC).", "relaxations with a learned potential, and not DFT (70 atoms): 11 s on one shared H100.", "rev-vdW-DF2 relaxation of a slab, 6 runs (64 to 70 atoms): 66 to 583 s each on 16 vCPUs (AMD EPYC, Intel Xeon).", "rev-vdW-DF2 single point on a slab, with a search for lower electronic states, 3 runs (64 to 70 atoms): 26 to 242 s each on 16 vCPUs (AMD EPYC, Intel Xeon).", "r²SCAN+rVV10 single point on a slab, with a search for lower electronic states, 2 runs (64 to 70 atoms): 99 to 510 s each on 16 vCPUs (AMD EPYC, Intel Xeon).", "optB88-vdW single point on a slab, with a search for lower electronic states, 2 runs (64 to 70 atoms): 34 s each on 16 vCPUs (AMD EPYC).", "RPBE single point on a slab, with a search for lower electronic states, 2 runs (64 to 70 atoms): 48 to 68 s each on 16 vCPUs (Intel Xeon).", "rev-vdW-DF2 force constants of an adsorbate by finite differences in the DFT code (70 atoms): 841 s on 16 vCPUs (Intel Xeon)."]}